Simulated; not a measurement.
{"formula": "Nb3SiN", "space_group": "Cmcm", "property": "plasma frequency and Fermi velocity", "method": {"name": "r²SCAN", "program": "The DFT code and BoltzTraP2 26.3.1", "known_error": "In our tests on 28 metals, its plasma frequencies missed the measured ones by 13% in the median and were mostly too high, most of all in the magnets Fe and FeSn, at 1.7 and 2.6 times the measured."}, "notes": ["BoltzTraP2 interpolated the bands from 4552 irreducible k-points. The sums over the Fermi surface are at 300 K, without spin–orbit coupling. The plasma frequency is Drude's, unscreened. All electrons are taken to have one mean free path λ, which isn't calculated. Correlations that make electrons heavier are left out."], "values": {"plasma_frequency_eV": 3.44, "rms_fermi_velocity_1e5_m_per_s": 4.24, "resistivity_times_mean_free_path_1e-16_ohm_m2": 19.0, "lowest_plasma_frequency_eV": 2.37, "highest_plasma_frequency_eV": 4.63, "resistivity_times_mean_free_path_along_best_axis_1e-16_ohm_m2": 11.7, "resistivity_times_mean_free_path_along_worst_axis_1e-16_ohm_m2": 36.6}, "structure": {"cell": {"a": 3.319, "b": 10.395, "c": 8.171}, "sites": [["Nb", "4c", 0, 0.059, 0.25], ["Nb", "8f", 0, 0.3631, 0.0499], ["Si", "4c", 0, 0.7478, 0.25], ["N", "4a", 0, 0, 0]], "relaxed_in": "r²SCAN", "starting_structure": "a calculated one from the Open Quantum Materials Database"}, "ground_state": {"method": "r²SCAN", "program": "dft", "energy_above_hull_meV_per_atom": 29, "magnetic_order": "none"}, "notes_on_the_results": {"notes": ["The plasma frequency is 4.63 eV along c, 2.91 along a and 2.37 along b, with a root mean square of 3.44. On their own k-mesh, these sums have 0.35 states per eV and atom at the Fermi level.", "The resistivity times λ is 11.7 × 10⁻¹⁶ Ω m² along c, 22.2 along a and 36.6 along b, with a harmonic mean of 19.0."]}, "run_times": {"this_property": ["r²SCAN single point with band energies, 11 runs (10 atoms, 324 k-points): from 8 s (bands at 114 k-points) to 25 s (bands at 1,517 k-points) on 16 vCPUs (AMD EPYC), summing to 3.0 min.", "BoltzTraP2, band interpolation and Boltzmann transport, 4 runs (10 atoms, 7 bands): from 3 s (258 irreducible k-points) to 18 s (1,680 irreducible k-points) on 4 vCPUs (AMD EPYC), summing to 31 s.", "BoltzTraP2, band interpolation and Boltzmann transport (10 atoms, 7 bands, 4,552 irreducible k-points): 67 s on 32 vCPUs (AMD EPYC).", "Together these used 86 vCPU-minutes."]}}